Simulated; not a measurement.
{"formula": "PbIn2Cl4", "space_group": "Pbam", "property": "effective masses", "method": {"name": "r²SCAN+rVV10 without spin–orbit coupling or phonons, as the bare bands' conductivity masses, averaged over each edge's carriers at 300 K", "program": "The DFT code and BoltzTraP2 26.3.1", "known_error": "Without spin–orbit coupling, masses in compounds of Tl, Pb, Bi, Po or At can be far off, and in our tests on two lead chalcogenides were about four times the measured ones or more."}, "notes": ["A carrier's mass is the harmonic mean over directions.", "The distance to the next band is the least at one k-point, among the states within 0.1 eV of the edge.", "Spin–orbit coupling on its heavy atoms can change the masses markedly.", "Coordinates of k are in the reciprocal axes of the conventional cell.", "The remaining notes are on the crystal's structure and ground state.", "Without spin–orbit coupling, the gap in r²SCAN+rVV10 of a halide of Tl or Pb is typically about 10% too narrow.", "With spin–orbit coupling a gap in r²SCAN+rVV10 is usually too narrow, so it needn't be nearer the real one than the gap without."], "caution": "Some of these results are doubtful; see the notes after them.", "structure": {"cell": {"a": 8.245, "b": 12.388, "c": 4.309}, "sites": [["Pb", "2a", 0, 0, 0], ["In", "4h", 0.0724, 0.3165, 0.5], ["Cl", "4g", 0.1392, 0.7882, 0], ["Cl", "4h", 0.2022, 0.0793, 0.5]], "relaxed_in": "r²SCAN+rVV10", "starting_structure": "a calculated one from the Alexandria database"}, "values": {"electron_mass_mₑ": 0.67, "electron_masses_by_direction_mₑ": {"along c": 0.3, "along a": 1.1, "along b": 5.6}, "electron_density_of_states_mass_mₑ": 1.5, "effective_density_of_conduction_states_at_300_K_per_cm3": 4.6e+19, "conduction_bottom_at": "zone-boundary point k = (0, 0, 0.5)", "distance_to_the_next_conduction_band_eV": 0.0, "hole_mass_mₑ": 0.5, "hole_masses_by_direction_mₑ": {"along a": 0.4, "along c": 0.41, "along b": 0.92}, "hole_density_of_states_mass_mₑ": 0.5, "effective_density_of_valence_states_at_300_K_per_cm3": 9e+18, "valence_top_at": "zone-boundary point k = (0, 0, 0.5)", "distance_to_the_next_valence_band_eV": 0.2}, "ground_state": {"method": "r²SCAN+rVV10", "program": "dft", "energy_above_hull_meV_per_atom": 57, "magnetic_order": "none"}, "notes_on_the_results": {"notes": ["With spin–orbit coupling the conduction bottom is at Γ, so the electrons' masses may differ from these."]}, "run_times": {"this_property": ["r²SCAN+rVV10 single point with band energies, 6 runs (14 atoms, 30 k-points): from 12 s (bands at 36 k-points) to 40 s (bands at 320 k-points) on 16 vCPUs (Intel Xeon), summing to 2.9 min.", "r²SCAN+rVV10 single point with band energies (14 atoms, 30 k-points, bands at 1 k-point): 7 s on 4 vCPUs (Intel Xeon).", "BoltzTraP2, band interpolation and Boltzmann transport (14 atoms, 5 bands, 596 irreducible k-points): 9 s on 4 vCPUs (Intel Xeon).", "Together these used 47 vCPU-minutes."]}}